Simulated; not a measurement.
{"formula": "LiTl3Mo2O8", "space_group": "P6_3mc", "property": "large polarons", "method": {"name": "r²SCAN, by Fröhlich's model and Feynman's solution of it, from the band masses, the Born charges and the vibrations at Γ", "program": "dft", "known_error": "In our tests on six simple semiconductors and halides, the electrons' coupling lay within 20% of the value that follows from measurements in five (listed by Devreese, arXiv:cond-mat/0004497) and was half of it in CuCl (whose measured phonon we took from memory), and holes, edges of d or f bands and compounds of Pb, Bi or Po weren't tested."}, "notes": ["Spin–orbit coupling is left out. Where an edge is made of the levels of Tl, other than s levels, it can change that carrier's mass severalfold, and the other values change with the mass.", "Masses are in electron masses, at the polar phonons' energy from each band edge, and α is the Fröhlich coupling. The model leaves out short-range forces, which can trap a carrier whatever its α.", "Here k is in the reciprocal vectors of the cell that is given.", "The remaining notes are on the crystal's structure and ground state.", "In a wide-gap oxide of Ti, V, Nb, Ta, Mo or W, the gap in r²SCAN is typically 0 to 15% below the measured edge of absorption, by our tests.", "With spin–orbit coupling a gap in r²SCAN is usually too narrow, so it needn't be nearer the real one than the gap without."], "caution": "Some of these results are doubtful; see the notes after them.", "structure": {"cell": {"a": 6.007, "c": 15.779}, "sites": [["Li", "2b", "1/3", "2/3", 0], ["Tl", "2a", 0, 0, 0.1021], ["Tl", "2a", 0, 0, 0.3575], ["Tl", "2b", "1/3", "2/3", 0.199], ["Mo", "2b", "1/3", "2/3", 0.5023], ["Mo", "2b", "1/3", "2/3", 0.7724], ["O", "2b", "1/3", "2/3", 0.391], ["O", "2b", "1/3", "2/3", 0.8824], ["O", "6c", 0.1711, 0.8289, 0.7366], ["O", "6c", 0.4932, 0.5068, 0.5421]], "relaxed_in": "r²SCAN", "starting_structure": "a measured one from the Crystallography Open Database"}, "values": {"electron_frohlich_coupling": null, "electron_polaron_binding_meV": null, "electron_polaron_mass_m_e": null, "hole_frohlich_coupling": null, "hole_polaron_binding_meV": null, "hole_polaron_mass_m_e": null, "mean_longitudinal_polar_phonon_meV": null}, "ground_state": {"method": "r²SCAN", "program": "dft", "energy_above_hull_meV_per_atom": 0, "magnetic_order": "none"}, "notes_on_the_results": {"notes": ["A polar vibration is so soft that the coupling depends on small errors in the forces. The lowest polar one lies at 22 cm⁻¹, and its kinetic energy is 63% Tl, 18% Mo and 17% O. Adding (2.5 meV)² to the square of each vibration's energy changes the coupling by more than our limit of 8%.", "ε∞ is 3.95 and ε₀ is 23.9, and 1/ε∞ − 1/ε₀, as a mean over directions, is 0.210. The longitudinal polar modes that screen most lie between 7 and 109 meV. One mean stands for them only roughly. Of all this, only ε∞ counts as a value.", "Electrons, at a point near k = (0.24, 0, 0): the conductivity mass is 2.7, and α uses ⟨√m⟩² = 2.7. Summed over the polar modes, α is 9.77, and with a mean phonon of 22 meV the length √(ħ/2mω) is 8.0 Å. The polaron is bound by 285 meV, and its mass is 270. The polaron's binding and mass are unsure, since so strongly coupled a carrier may well trap itself and hop, which a large polaron's model doesn't describe. At 0.35 Å⁻¹ from this edge the band is still within 0.04 eV of it, where even the heaviest fitted mass would put it 0.16 eV away. So the band is flatter along that way than the model takes it to be, or has another valley there, and these carriers' values are rough. None of these numbers for the electrons counts as a value, since they rest on that soft vibration.", "Holes, at M: the conductivity mass is 1.3, and α uses ⟨√m⟩² = 1.9, over 2 bands. Summed over the polar modes, α is 8.20, and with a mean phonon of 22 meV the length √(ħ/2mω) is 9.5 Å. The polaron is bound by 219 meV, and its mass is 260. With the band's anisotropy, the coupling is taken to add to the polaron's mass as α = 11.10 would in a round band. The bands' mixing, which is left out, would make the polaron heavier. By direction and band, the masses run from about 0.57 to 34 or more, so one mass stands for them only roughly. The polaron's binding and mass are unsure, since so strongly coupled a carrier may well trap itself and hop, which a large polaron's model doesn't describe. None of these numbers for the holes counts as a value, since they rest on that soft vibration.", "The lowest vibration at Γ, at 7 cm⁻¹, is too near zero to tell whether the crystal would distort."]}, "run_times": {"this_property": ["r²SCAN DFPT Γ-point phonons, permittivity and Born charges with their ground state (28 atoms, 32 k-points, further k-points of its own for the field's response): 86 s on 16 vCPUs (AMD EPYC).", "r²SCAN single point with band energies, 2 runs (28 atoms, 32 k-points): 24 s (bands at 49 k-points) and 39 s (bands at 92 k-points) on 16 vCPUs (AMD EPYC).", "r²SCAN single point with band energies (28 atoms, 32 k-points, bands at 1 k-point): 16 s on 4 vCPUs (AMD EPYC).", "Together these used 41 vCPU-minutes."]}}